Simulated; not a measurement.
{"material": "amorphous SiO₂/largely crystalline HfO₂ with an oxide layer of 75% Pm and 25% Ce", "family": "dipole layers between amorphous silica and largely crystalline hafnia", "design": {"dopant": "Ce", "codopant": "Pm", "share": 75}, "added_cations_1e14_per_cm2": {"Ce": 1.81, "Pm": 5.44}, "method": "Learned potentials made this structure. NEP89 quenched the two films, and PET-MAD relaxed them, and then, with every mass set to 25 u, melted the middle of the stack at 5000 K, held it at 3200 K for 4.5 ps, cooled it to 1400 K in 9 ps and then to 100 K, and relaxed it. r²SCAN in our DFT code at 500 eV (PAW, Γ point, dipole correction) then relaxed it for up to 12 steps, towards 0.12 eV/Å. Atoms tagged 0 stayed where the potentials put them, and those tagged 2 moved as one body. The undoped stacks' and crystalline oxides' values were calculated beforehand in our DFT code, with the same PAW files. A threshold shift is the vacuum step of a blank, which is the same stack with a layer of HfO₂, less this stack's. The learned potential is poor for open 4f shells, so it melted La in place of Pm, and only the DFT relaxation tells the two apart. There Pm is trivalent, with its 4f electrons held in the core, so their levels are left out of the gap.", "check_against_measurements": "This method missed its check: for six elements, differences between mean shifts were 0.32 V off, where 0.25 was allowed and predicting no change gives 0.44. That supports a large change's direction, and not its size. The other quantities are unchecked. No measured shift was compared for Ce. No measured shift was compared for Pm.", "limits": "There is no silicon channel, gate metal or fixed charge, and the layer was put at the interface by hand. The potentials have no explicit long-range electrostatics. PET-MAD's energies favour large dipoles more than r²SCAN's do, so it probably exaggerates differences between layers. The slab's free faces can set its gap. The melt's height is fixed by an assumed volume for each oxide, which the added thickness mostly repeats.", "note": "This is one small glass. Its step scatters from glass to glass by 0.6 to 1.2 V, depending on the layer, so only the mean of many is a prediction. A state's shares are as our DFT code divides it among the atoms, and another division would give other shares.", "caution": "Some of these results are doubtful; see the notes after them.", "zero_of_the_shifts": "The blank only adds HfO₂ to HfO₂, which should shift nothing, yet its vacuum step lies 0.26 ± 0.05 V from that of the stack with no layer, for an unknown cause. So the zero of these shifts is unsure by about that much, and those from the blank were mostly more negative than the measured ones.", "threshold_shift_of_all_cells_V": {"mean": -0.546, "standard_error": 0.064, "cells": 127, "mean_from_the_stack_with_no_layer": -0.279}, "r2SCAN": {"vacuum_step_hafnia_less_silica_eV": -1.571, "slab_gap_eV": 1.537, "highest_filled_state_shares": {"O": 0.93, "Si": 0.0, "Hf": 0.0, "Pm": 0.05, "Ce": 0.01}, "lowest_empty_state_shares": {"O": 0.04, "Si": 0.0, "Hf": 0.0, "Pm": 0.0, "Ce": 0.95}, "threshold_shift_V": -0.124, "largest_force_left_eV_per_angstrom": 0.078, "dopants": {"Ce": {"effective_coordination_number": 5.71, "oxygen_bond_angstrom": 2.28, "share_of_its_oxygens_on_Si": 0.33, "share_of_its_oxygens_on_Hf": 0.5}, "Pm": {"effective_coordination_number": 4.65, "oxygen_bond_angstrom": 2.349, "share_of_its_oxygens_on_Si": 0.55, "share_of_its_oxygens_on_Hf": 0.32}}, "Si_O_Si_bridges": 40, "oxygens_on_one_Si": 15, "O_O_bonds": 0}, "structure_from_the_learned_potentials": {"cell_angstrom": [10.5, 10.5, 29.0], "elements": "O O O O O Si Si O O O O O O O Si O O Si O O O Si Si Si Si O O Si O O O Si O Si O O O O O O O Si O O O Si O Si O O Si Si O O Si O Si O O Si Si O O O Si O Si O O Si O Si O O O O Hf Hf O Hf Hf O O O O O O O O Hf O O Hf Hf O Hf O Hf Hf O O O Hf O Hf Hf O Hf O Hf O O O O Hf O Hf Hf O Hf O Hf O Hf O O O O O O O O O O O O O O O Hf Hf Hf O O O O Pm O Pm Pm O Ce O O O O O Pm O Ce Pm O O O Pm", "tags": "000100001100000111100001011101001111100100100110101111101101001110011110211212212211111222212122211111211222112122121222111211122212112221212112111111111111111111111", "positions_angstrom": [[8.595, 2.858, 5.036], [7.49, 2.323, 7.346], [4.572, 2.184, 7.63], [3.339, 9.862, 12.592], [8.938, 7.068, 8.287], [7.246, 3.088, 5.937], [4.482, 1.883, 6.041], [7.182, 4.684, 6.219], [7.974, 3.145, 11.713], [4.746, 0.208, 9.314], [0.291, 10.341, 7.7], [3.583, 8.041, 5.584], [9.866, 8.601, 5.994], [5.073, 6.066, 6.148], [10.054, 2.414, 5.638], [10.183, 4.61, 11.355], [0.697, 5.634, 14.032], [4.927, 1.813, 9.219], [3.944, 2.591, 10.237], [5.875, 2.416, 5.357], [7.478, 7.368, 6.186], [3.532, 6.531, 6.188], [8.811, 2.454, 8.268], [3.758, 4.012, 11.089], [6.568, 6.095, 6.722], [8.902, 3.706, 9.233], [2.314, 10.296, 10.107], [2.264, 0.064, 11.672], [2.935, 6.519, 7.708], [3.347, 4.988, 9.809], [10.207, 0.818, 5.3], [3.209, 9.513, 6.171], [1.104, 0.769, 12.427], [9.008, 8.403, 11.017], [8.703, 8.845, 12.54], [0.281, 9.696, 16.436], [9.007, 1.145, 9.17], [2.65, 5.409, 5.374], [6.499, 6.269, 8.343], [6.375, 2.091, 9.957], [4.184, 0.282, 5.796], [2.167, 3.931, 5.915], [0.965, 5.782, 9.362], [8.343, 9.506, 7.813], [10.048, 2.59, 7.248], [7.72, 6.669, 9.334], [5.74, 2.012, 12.723], [9.527, 10.202, 8.71], [7.832, 5.533, 10.479], [0.786, 3.398, 5.212], [1.634, 6.804, 13.436], [3.237, 4.054, 16.902], [9.828, 9.434, 10.088], [4.017, 8.251, 10.045], [0.518, 5.954, 10.901], [2.064, 4.099, 7.55], [3.592, 9.576, 9.294], [1.775, 6.486, 11.804], [1.741, 9.798, 5.576], [8.718, 4.2, 10.75], [8.673, 8.107, 7.018], [3.147, 9.31, 7.774], [9.938, 7.118, 11.107], [4.915, 4.914, 11.789], [7.439, 9.818, 12.902], [3.262, 2.797, 5.51], [2.335, 5.307, 8.62], [7.576, 7.996, 10.292], [7.567, 0.486, 11.758], [6.84, 1.941, 11.546], [7.545, 10.405, 14.419], [0.245, 10.005, 6.11], [3.897, 2.732, 23.898], [4.963, 0.838, 18.349], [4.992, 2.79, 20.256], [1.456, 2.731, 23.958], [8.816, 0.961, 19.853], [2.605, 4.481, 23.532], [9.105, 7.98, 21.944], [0.933, 9.71, 18.439], [0.017, 6.23, 22.434], [9.146, 9.736, 23.894], [7.75, 6.268, 19.965], [3.434, 9.205, 15.58], [2.21, 8.07, 18.26], [2.44, 6.237, 20.145], [2.919, 1.372, 14.673], [9.145, 2.735, 23.896], [6.704, 2.733, 23.951], [2.604, 0.98, 23.532], [6.385, 0.983, 22.133], [10.225, 6.24, 20.3], [7.851, 4.482, 23.525], [3.725, 4.483, 19.838], [1.456, 9.729, 23.957], [0.018, 2.732, 22.428], [9.108, 0.989, 21.94], [0.897, 2.615, 18.546], [3.543, 0.998, 19.788], [4.958, 9.729, 20.358], [5.043, 6.125, 20.077], [1.243, 6.492, 16.526], [2.604, 7.979, 23.534], [4.47, 3.526, 17.857], [1.023, 6.282, 18.591], [5.267, 6.233, 22.424], [6.381, 4.483, 22.134], [7.852, 7.982, 23.526], [0.084, 1.611, 14.898], [6.285, 2.561, 18.299], [3.857, 0.983, 21.946], [6.826, 2.553, 16.329], [6.705, 6.233, 23.949], [3.898, 9.735, 23.903], [8.858, 7.962, 19.832], [3.856, 7.987, 21.947], [3.504, 8.028, 19.883], [7.854, 0.983, 23.523], [1.133, 0.982, 22.142], [0.02, 9.73, 22.427], [2.424, 2.889, 19.847], [8.792, 4.501, 19.787], [2.084, 0.904, 18.298], [5.267, 2.732, 22.425], [7.108, 4.545, 18.26], [10.323, 4.483, 18.382], [10.045, 1.115, 18.214], [1.131, 4.483, 22.146], [1.458, 6.23, 23.964], [3.9, 6.233, 23.9], [10.237, 9.756, 20.154], [6.706, 9.733, 23.952], [4.855, 8.132, 18.338], [5.437, 6.229, 16.592], [9.102, 4.488, 21.941], [3.854, 4.486, 21.944], [9.146, 6.232, 23.905], [7.725, 2.69, 19.823], [1.133, 7.977, 22.145], [6.212, 9.706, 18.787], [5.266, 9.733, 22.428], [6.282, 6.434, 18.417], [7.684, 9.707, 20.193], [6.383, 7.984, 22.135], [6.016, 9.04, 12.871], [0.898, 8.201, 13.87], [4.902, 0.383, 14.203], [3.199, 6.883, 13.891], [9.811, 7.119, 15.512], [4.618, 7.248, 11.892], [7.478, 0.734, 18.175], [3.401, 7.266, 16.228], [2.589, 3.664, 12.13], [2.894, 5.271, 17.996], [8.091, 5.732, 15.305], [10.153, 7.847, 18.29], [1.853, 3.223, 16.842], [6.322, 4.566, 15.2], [3.659, 4.455, 15.423], [1.454, 10.348, 14.684], [1.619, 3.355, 14.092], [7.436, 8.105, 18.184], [2.451, 9.747, 20.083], [10.208, 2.681, 20.3], [8.757, 1.056, 16.033]]}, "structure_after_r2SCAN": {"cell_angstrom": [10.5, 10.5, 29.0], "elements": "O O O O O Si Si O O O O O O O Si O O Si O O O Si Si Si Si O O Si O O O Si O Si O O O O O O O Si O O O Si O Si O O Si Si O O Si O Si O O Si Si O O O Si O Si O O Si O Si O O O O Hf Hf O Hf Hf O O O O O O O O Hf O O Hf Hf O Hf O Hf Hf O O O Hf O Hf Hf O Hf O Hf O O O O Hf O Hf Hf O Hf O Hf O Hf O O O O O O O O O O O O O O O Hf Hf Hf O O O O Pm O Pm Pm O Ce O O O O O Pm O Ce Pm O O O Pm", "tags": "000100001100000111100001011101001111100100100110101111101101001110011110211212212211111222212122211111211222112122121222111211122212112221212112111111111111111111111", "positions_angstrom": [[8.595, 2.858, 5.036], [7.49, 2.323, 7.346], [4.572, 2.184, 7.63], [3.192, 10.078, 12.398], [8.938, 7.068, 8.287], [7.246, 3.088, 5.937], [4.482, 1.883, 6.041], [7.182, 4.684, 6.219], [7.974, 3.118, 11.699], [4.69, 0.252, 9.374], [0.291, 10.341, 7.7], [3.583, 8.041, 5.584], [9.866, 8.601, 5.994], [5.073, 6.066, 6.148], [10.054, 2.414, 5.638], [10.159, 4.598, 11.297], [0.545, 5.766, 13.643], [4.906, 1.845, 9.215], [3.953, 2.666, 10.228], [5.875, 2.416, 5.357], [7.478, 7.368, 6.186], [3.532, 6.531, 6.188], [8.811, 2.454, 8.268], [3.715, 4.067, 11.082], [6.568, 6.095, 6.722], [8.854, 3.724, 9.207], [2.185, 10.338, 9.941], [2.054, 0.158, 11.479], [2.935, 6.519, 7.708], [3.394, 5.079, 9.805], [10.207, 0.818, 5.3], [3.209, 9.513, 6.171], [0.831, 0.808, 12.173], [8.938, 8.395, 11.001], [8.533, 8.803, 12.533], [-0.128, 9.785, 15.952], [9.015, 1.149, 9.175], [2.65, 5.409, 5.374], [6.499, 6.269, 8.343], [6.361, 2.125, 9.93], [4.184, 0.282, 5.796], [2.167, 3.931, 5.915], [0.907, 5.724, 9.271], [8.343, 9.506, 7.813], [10.048, 2.59, 7.248], [7.714, 6.663, 9.325], [5.705, 2.152, 12.695], [9.527, 10.202, 8.71], [7.786, 5.523, 10.478], [0.786, 3.398, 5.212], [1.519, 6.954, 13.137], [2.972, 4.194, 16.39], [9.782, 9.434, 10.108], [3.939, 8.29, 10.022], [0.458, 5.949, 10.796], [2.064, 4.099, 7.55], [3.542, 9.619, 9.282], [1.757, 6.604, 11.544], [1.741, 9.798, 5.576], [8.683, 4.194, 10.728], [8.673, 8.107, 7.018], [3.147, 9.31, 7.774], [9.848, 7.09, 11.065], [4.852, 4.919, 11.921], [7.209, 9.76, 12.811], [3.262, 2.797, 5.51], [2.335, 5.307, 8.62], [7.522, 7.999, 10.256], [7.41, 0.46, 11.72], [6.792, 1.967, 11.517], [7.213, 10.339, 14.327], [0.245, 10.005, 6.11], [3.527, 2.81, 23.348], [4.618, 0.928, 17.787], [4.623, 2.853, 19.725], [1.085, 2.809, 23.408], [8.447, 1.051, 19.314], [2.234, 4.559, 22.983], [8.735, 8.058, 21.394], [0.553, 9.789, 17.944], [-0.354, 6.308, 21.884], [8.775, 9.814, 23.344], [7.381, 6.353, 19.446], [3.242, 9.427, 15.265], [1.848, 8.175, 17.76], [2.07, 6.315, 19.608], [2.709, 1.565, 14.336], [8.775, 2.813, 23.347], [6.333, 2.811, 23.401], [2.233, 1.058, 22.982], [6.014, 1.061, 21.583], [9.85, 6.315, 19.755], [7.48, 4.56, 22.975], [3.374, 4.576, 19.306], [1.085, 9.807, 23.407], [-0.352, 2.81, 21.878], [8.737, 1.067, 21.39], [0.543, 2.704, 17.99], [3.195, 1.099, 19.22], [4.599, 9.803, 19.792], [4.692, 6.195, 19.542], [0.906, 6.618, 16.029], [2.234, 8.057, 22.984], [4.146, 3.63, 17.378], [0.659, 6.364, 18.039], [4.896, 6.311, 21.874], [6.01, 4.561, 21.584], [7.481, 8.06, 22.976], [-0.162, 1.814, 14.622], [5.963, 2.662, 17.731], [3.487, 1.061, 21.396], [6.506, 2.709, 15.762], [6.334, 6.311, 23.4], [3.527, 9.813, 23.354], [8.482, 8.034, 19.288], [3.485, 8.065, 21.397], [3.143, 8.115, 19.354], [7.484, 1.061, 22.974], [0.762, 1.06, 21.592], [-0.351, 9.808, 21.877], [2.065, 2.984, 19.276], [8.435, 4.585, 19.243], [1.722, 0.98, 17.72], [4.896, 2.81, 21.875], [6.825, 4.62, 17.764], [9.98, 4.562, 17.841], [9.676, 1.21, 17.675], [0.76, 4.561, 21.597], [1.087, 6.308, 23.415], [3.53, 6.311, 23.351], [9.864, 9.842, 19.63], [6.335, 9.811, 23.402], [4.497, 8.172, 17.797], [5.126, 6.261, 16.027], [8.732, 4.566, 21.392], [3.483, 4.565, 21.394], [8.775, 6.31, 23.355], [7.36, 2.759, 19.298], [0.762, 8.055, 21.595], [5.866, 9.786, 18.229], [4.896, 9.812, 21.878], [5.945, 6.482, 17.865], [7.31, 9.8, 19.64], [6.012, 8.062, 21.585], [5.792, 8.999, 12.697], [0.767, 8.337, 13.521], [4.635, 0.472, 13.947], [3.077, 7.05, 13.618], [9.528, 7.176, 14.847], [4.522, 7.267, 11.788], [7.128, 0.827, 17.607], [3.136, 7.432, 15.862], [2.433, 3.754, 11.962], [2.642, 5.449, 17.44], [7.767, 5.843, 14.533], [9.797, 7.93, 17.772], [1.56, 3.402, 16.355], [5.949, 4.609, 14.433], [3.392, 4.482, 14.89], [1.225, 10.56, 14.443], [1.343, 3.487, 13.831], [7.07, 8.167, 17.656], [2.092, 9.854, 19.549], [9.856, 2.757, 19.748], [8.426, 1.234, 15.599]]}, "notes_on_the_results": {"known_limit": "Where our DFT code holds a lanthanide's 4f shell in the core, it uses pslibrary's PAW files with an added f projector. That projector was set by agreement with VASP, so a repeat in VASP isn't wholly independent. "}, "run_times": ["melt and quench of 2 cells with the learned potential PET-MAD, 64 runs (165 atoms): 2,588 to 6,067 s each on 4 vCPUs (AMD EPYC, Intel Xeon).", "r²SCAN relaxation in our DFT code, 128 runs (165 atoms): 529 to 2,604 s each on 16 vCPUs (AMD EPYC, Intel Xeon).", "HSE06 single point in our DFT code, 4 runs (165 atoms): 817 to 1,322 s each on 16 vCPUs (AMD EPYC, Intel Xeon)."]}